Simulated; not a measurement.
{"formula": "ErAsTe", "space_group": "Pnma", "property": "lattice thermal conductivity", "of": {"temperature_K": 300}, "method": {"name": "the phonons' Boltzmann equation with three-phonon, four-phonon and isotope scattering, and wave-like tunnelling between branches, on forces from r²SCAN", "program": "Our DFT code, phono3py 4.13 and FourPhonon 1.3, with our own scripts for the force constants", "known_error": "In our test of r²SCAN near 300 K on 44 crystals that are bonded in three dimensions, it lay typically 13% above single crystals' measured values and 50% above polycrystals', and one in ten was off by a factor of 2."}, "notes": ["The conductivity is a mean over directions, for the perfect lattice as it is at 0 K, whether or not that survives to this temperature.", "The force constants were fitted to the forces in 118 randomly displaced supercells, with Born charges found by perturbation theory in our DFT code with r²SCAN.", "The strongest bonds set the cubic forces' share, which says little of a loosely held atom.", "The carriers' medians are weighted by the heat that each mode carries, and that of the free path needn't be the product of the other two. These medians follow whichever modes still carry the heat, so more scattering can raise them.", "Branches are counted from the lowest at each wavevector.", "The phonons' mesh has 945 wavevectors, and a listed mode's share of the heat is that of all its equivalent wavevectors together. The modes nearest Γ also stand for the longer waves that the mesh misses, so their shares, and those of the lowest frequencies, depend on the mesh.", "Tunnelling between branches is in the conductivity, and is left out of the shares of the heat and of the medians.", "The 4f levels of Er, which scatter phonons and hold heat in a real crystal, are left out.", "Wavevectors q are in the reciprocal axes of the conventional cell.", "Our tests of these vibrations against measurement had no crystal with a partly filled 4f shell in the core.", "The values leave out spin–orbit coupling.", "The remaining notes are on the crystal's structure and ground state.", "Er is calculated as trivalent, with its 4f electrons held in the core, so their moment and levels are left out. Its PAW file is pslibrary's, regenerated with an added f projector that was set by agreement with VASP.", "The ground state's values with spin–orbit coupling are our DFT code's without it, plus the changes that VASP finds in r²SCAN, since our DFT code can't add it with our PAW files that hold 4f electrons in the core."], "caution": "The crystal's structure or ground state is in some doubt; see the notes after the results.", "structure": {"cell": {"a": 7.479, "b": 4.028, "c": 9.842}, "sites": [["Er", "4c", 0.2325, 0.25, 0.1583], ["As", "4c", 0.0969, 0.25, 0.4604], ["Te", "4c", 0.0835, 0.25, 0.851]], "relaxed_in": "r²SCAN", "starting_structure": "a measured one from the Crystallography Open Database"}, "values": {"conductivity_W_per_m_K": 4.3, "conductivity_by_axis_W_per_m_K": {"a": 4.0, "b": 5.8, "c": 3.0}, "isotopically_pure_conductivity_W_per_m_K": 4.4, "conductivity_in_100_nm_grains_W_per_m_K": 3.0, "conductivity_by_axis_within_one_100_nm_grain_W_per_m_K": {"a": 2.8, "b": 4.3, "c": 2.1}, "frequency_below_which_heat_is_carried_in_100_nm_grains_cm-1": {"50%": 64, "90%": 121}, "percent_of_heat_by_the_lowest_three_branches_in_100_nm_grains": 49, "lattice_thermal_diffusivity_mm2_per_s": 2.6, "isochoric_heat_capacity_MJ_per_m3_K": 1.63, "heat_carriers": {"median_free_path_nm": 25, "median_speed_km_per_s": 2.0, "median_lifetime_ps": 12, "percent_of_heat_capacity_that_carries_half_the_heat": 2.2}, "frequency_below_which_heat_is_carried_cm-1": {"50%": 53, "90%": 112}, "percent_of_heat_by_frequency_cm-1": {"0 to 20": 13, "20 to 40": 23, "40 to 60": 21, "60 to 80": 19, "80 to 100": 9, "100 to 120": 7, "120 to 140": 4, "over 140": 3}, "percent_of_heat_by_branch": {"1": 22, "2": 16, "3": 23, "4": 5, "5": 5, "6": 3, "7 to 36": 27}, "modes_that_carry_the_most_heat": [{"branch": 3, "at": "q = (0, 1/15, 0)", "equivalent_wavevectors": 2, "frequency_cm-1": 22, "speed_km_per_s": 3.9, "lifetime_ps": 110, "percent_of_heat": 2.6}, {"branch": 3, "at": "q = (1/9, 0, 0)", "equivalent_wavevectors": 2, "frequency_cm-1": 19, "speed_km_per_s": 3.8, "lifetime_ps": 130, "percent_of_heat": 2.4}, {"branch": 3, "at": "q = (0, 1/15, 1/7)", "equivalent_wavevectors": 4, "frequency_cm-1": 29, "speed_km_per_s": 3.9, "lifetime_ps": 53, "percent_of_heat": 1.9}, {"branch": 1, "at": "q = (1/9, 1/15, 0)", "equivalent_wavevectors": 4, "frequency_cm-1": 16, "speed_km_per_s": 2.1, "lifetime_ps": 140, "percent_of_heat": 1.5}, {"branch": 1, "at": "q = (1/9, 1/15, 1/7)", "equivalent_wavevectors": 8, "frequency_cm-1": 19, "speed_km_per_s": 2.1, "lifetime_ps": 76, "percent_of_heat": 1.4}, {"branch": 3, "at": "q = (1/9, 0, 1/7)", "equivalent_wavevectors": 4, "frequency_cm-1": 26, "speed_km_per_s": 3.7, "lifetime_ps": 45, "percent_of_heat": 1.4}, {"branch": 3, "at": "q = (1/9, 1/15, 1/7)", "equivalent_wavevectors": 8, "frequency_cm-1": 36, "speed_km_per_s": 4.0, "lifetime_ps": 21, "percent_of_heat": 1.4}, {"branch": 3, "at": "q = (1/9, 1/15, 0)", "equivalent_wavevectors": 4, "frequency_cm-1": 32, "speed_km_per_s": 4.2, "lifetime_ps": 24, "percent_of_heat": 1.0}], "heat_capacity_weighted_anharmonic_linewidth_percent_of_frequency": 0.9, "cubic_forces_at_classical_thermal_displacements_percent_of_harmonic": 16, "four_phonon_percent_of_heat_carrying_phonons_scattering": 5, "tunnelling_percent_of_conductivity": 2}, "ground_state": {"method": "r²SCAN", "program": "our DFT code", "energy_above_hull_meV_per_atom": 0, "magnetic_order_without_4f_moments": "none"}, "notes_on_the_results": {"notes": ["The conductivity would be 6% higher without four-phonon scattering, and 3% lower in the relaxation-time approximation.", "Our own correction for the longest sound waves, which phono3py's mesh samples poorly, gives 8% of the conductivity.", "The grains' walls are taken to scatter every phonon. The conductivity in grains includes 0.11 W/(m K) of tunnelling, which was calculated again with the walls' scattering added to the modes' widths. The values by axis within one grain include tunnelling.", "By the fitted force constants, the lowest optical mode at Γ is 62 cm⁻¹, moving the atoms mostly along b, with 68% of its kinetic energy on Er and 32% on Te; and the lowest mode of the waves that double the cell, at q = (0, 0, 1/2), is 37 cm⁻¹, moving the atoms mostly along a, with 48% of its kinetic energy on Er, 33% on Te and 19% on As. Under 40 cm⁻¹ the fit can be off by tens of cm⁻¹, and can hide a weak instability. A mode can be low because its atoms are heavy, so these shares needn't show which atom is held most loosely.", "A separate calculation of its harmonic spectrum, by frozen waves, found no imaginary mode at its own wavevectors.", "The remaining notes are on the crystal's structure and ground state.", "Learned potentials relaxed some other structures of this formula and put them higher, and DFT didn't calculate them, so one may still be lower.", "The ground state's band edges weren't searched for again with spin–orbit coupling, so its gap with that may be too wide.", "Without spin–orbit coupling, a narrow gap in r²SCAN of a compound of Sb, Te, Hg or Tl can be too wide as well as too narrow."]}, "run_times": {"this_property": ["Drawing of randomly displaced supercells: 2 s on 4 vCPUs (AMD EPYC).", "Our DFT code, r²SCAN single point, 94 runs: from 13 s (60 atoms, 4 k-points) to 66 s (60 atoms, 18 k-points) on 16 vCPUs, summing to 37 min.", "Our DFT code, r²SCAN single point, 28 runs: from 28 s to 46 s (both of those: 36 atoms, 2×2×2 k-mesh) on 4 vCPUs (AMD EPYC), summing to 18 min.", "Our DFT code, r²SCAN DFPT permittivity and Born charges with their ground state (12 atoms, 126 k-points, 2,640-point k-mesh for the field's response in a reduced basis): 14 min on 16 vCPUs (AMD EPYC).", "Our DFT code, r²SCAN DFPT permittivity and Born charges with their ground state (12 atoms, 540 k-points, 4,368-point k-mesh for the field's response in a reduced basis): 18 min on 32 vCPUs (AMD EPYC).", "phono3py and FourPhonon, phonon Boltzmann transport with three-phonon scattering and randomly sampled four-phonon processes, after a fit of force constants to given forces (12 atoms, 945 three-phonon q-points): 5.2 min on 16 vCPUs (AMD EPYC).", "Together these used 26 vCPU-hours."]}}